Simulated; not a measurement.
{"formula": "MgFeAlO4", "space_group": "P4_122", "property": "band gap", "method": {"name": "HSE06, without phonons or spin–orbit coupling", "program": "dft", "known_error": "In our tests on 44 magnetic insulators of 3d metals, HSE06 missed the measured gap, mostly an edge of absorption, by 0.7 eV on average, and was usually too wide."}, "notes": ["Whether the gap is direct is judged in the zone of the magnetic cell, which is twice as large as the crystal's primitive cell and folds its bands.", "Excitations within a partly filled d shell can absorb light far below this gap.", "The remaining notes are on the crystal's structure and ground state.", "r²SCAN+U can choose the wrong magnetic order, or give one to a crystal that really has none."], "values": {"band_gap_eV": 3.44, "gap_type": "indirect", "least_direct_gap_eV": 3.54, "sizes_of_the_largest_moments_within_atomic_spheres_μB": {"Fe": 4.06, "O": 0.19}}, "structure": {"cell": {"a": 5.864, "c": 8.246}, "sites": [["Mg", "4c", 0.2512, 0.2512, 0.375], ["Fe", "4a", 0, 0.2577, 0], ["Al", "4b", 0.5, 0.2581, 0], ["O", "8d", 0.0314, 0.2625, 0.7539], ["O", "8d", 0.2622, 0.4819, 0.9819]], "relaxed_in": "r²SCAN+U (U = 2.5 eV on Fe)", "starting_structure": "a calculated one from the Open Quantum Materials Database"}, "ground_state": {"method": "r²SCAN+U", "program": "dft", "energy_above_hull_meV_per_atom": 26, "band_gap_eV": 2.44, "magnetic_order": "antiferromagnetic"}, "run_times": {"this_property": ["HSE06 single point with band energies (56 atoms, 3×3×3 k-mesh, bands at 7 k-points, spin-polarised): 3.5 min on 32 vCPUs (AMD EPYC)."]}}